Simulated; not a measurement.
{"material": "amorphous Sn₆₄W₂₀Al₁₆ oxide", "nominal_atomic_percent": {"Al": 5.13, "O": 67.95, "Sn": 20.51, "W": 6.41}, "how_its_cells_were_made": "The learned potential PET-MAD-S 1.6 cooled 6 melts of about 100 atoms (starting temperature 3300 to 3800 K) at 72 to 85 K/ps, with its pressure corrected to DFT's, to 45% of their starting temperature, and then to 300 K in a few ps. VASP, in r²SCAN+rVV10 without spin, then relaxed each glass's atoms and volume at 0 K. Springs kept the hot anions from pairing. So fast a quench leaves more disorder than a real glass has, and the composition may really crystallise or unmix.", "cell": "Number 5 of 6. One cell's values scatter about the glass's.", "atoms_in_the_cell": {"Al": 6, "O": 69, "Sn": 21, "W": 6}, "structure": {"method": "A learned potential's quench, last relaxed in r²SCAN+rVV10 by our DFT code.", "cubic_cell_side_angstrom": 10.959, "positions_angstrom": {"Al": [[3.71, 5.91, 3.87], [2.18, 6.03, 6.6], [6.49, 2.34, 8.33], [7.15, 4.76, 7.07], [9.98, 5.62, 6.05], [10.76, 0.14, 5.18]], "O": [[10.62, 9.15, 5.35], [8.38, 5.09, 10.84], [8.05, 3.5, 8.09], [5.78, 0.98, 1.44], [2.72, 5.93, 2.44], [3.65, 8.91, 1.49], [5.31, 5.54, 10.33], [5.55, 2.0, 4.47], [10.09, 9.23, 8.57], [2.79, 2.32, 4.53], [7.09, 7.78, 5.1], [4.86, 1.45, 9.06], [1.71, 8.54, 9.39], [7.19, 1.08, 7.27], [2.81, 6.77, 5.11], [0.52, 6.44, 6.29], [3.04, 6.45, 8.11], [1.43, 1.19, 9.83], [9.05, 8.52, 2.67], [7.47, 10.5, 9.62], [5.67, 3.56, 7.26], [5.31, 10.55, 5.57], [5.93, 9.51, 3.25], [1.23, 4.66, 4.12], [6.18, 9.59, 0.7], [7.04, 6.91, 1.87], [10.79, 6.46, 9.12], [1.35, 10.93, 1.57], [6.25, 6.16, 7.84], [3.15, 10.51, 8.31], [0.29, 6.19, 1.64], [9.39, 7.83, 10.83], [8.14, 2.07, 1.55], [10.71, 3.71, 9.24], [7.06, 4.7, 5.36], [5.39, 3.63, 1.29], [7.28, 4.49, 2.64], [8.24, 10.2, 5.55], [4.59, 8.3, 9.46], [2.27, 6.42, 10.8], [3.91, 0.3, 2.98], [3.29, 1.49, 0.72], [0.64, 8.69, 0.52], [9.06, 10.3, 0.84], [6.86, 2.4, 10.12], [1.08, 8.46, 3.02], [9.95, 0.67, 6.75], [10.93, 1.9, 4.54], [1.62, 3.38, 1.33], [4.55, 4.44, 4.12], [7.04, 7.61, 10.09], [10.06, 10.93, 3.45], [9.45, 1.13, 9.22], [8.76, 5.8, 7.35], [10.63, 1.75, 1.07], [2.68, 4.3, 6.46], [7.4, 8.81, 7.66], [1.53, 10.7, 5.23], [9.19, 6.42, 4.62], [10.44, 3.87, 6.32], [4.79, 8.33, 7.08], [3.9, 1.55, 6.63], [3.43, 9.24, 4.53], [1.27, 2.07, 7.31], [7.99, 1.87, 4.05], [2.11, 8.51, 6.86], [5.15, 6.92, 3.86], [3.35, 3.41, 9.65], [10.19, 3.89, 2.59]], "Sn": [[3.41, 0.39, 4.92], [6.93, 0.72, 5.33], [9.26, 4.98, 9.14], [7.08, 6.03, 3.95], [8.57, 10.57, 7.94], [2.94, 1.66, 8.4], [2.1, 7.55, 1.44], [9.69, 1.93, 2.9], [1.59, 8.52, 4.96], [7.83, 8.54, 0.91], [8.21, 0.96, 10.82], [5.21, 8.57, 5.08], [4.39, 3.31, 5.67], [6.66, 5.24, 0.77], [4.95, 2.24, 10.89], [1.23, 3.13, 5.5], [8.9, 8.47, 4.68], [10.25, 2.38, 7.86], [6.48, 2.61, 2.74], [3.46, 5.38, 9.72], [10.66, 9.68, 2.02]], "W": [[1.46, 1.49, 0.64], [10.8, 8.1, 9.76], [3.14, 8.75, 8.29], [0.83, 4.68, 2.36], [6.21, 7.8, 8.53], [4.92, 10.15, 1.95]]}}, "density": {"method": "The volume that VASP's r²SCAN+rVV10 gave after the learned potential's quench.", "known_error": "It was 4% from the measured density (root mean square) in 45 oxide glasses and dense films.", "g_per_cm3": 6.13}, "thermal_conductivity": {"method": "Calculated by the harmonic theory of Allen and Feldman, in r²SCAN+rVV10 without spin, by our plane-wave PAW DFT code. That relaxed the cell's atoms again at its volume, to 0.003 eV/Å, and found its force constants by perturbation theory, at 500 eV and Γ. They were interpolated to 4×4×4 wavevectors, with the long-ranged forces of the Born charges. A mode's diffusivity sums its couplings to the others by the heat flux, and we gave that sum's delta function a Gaussian's standard deviation of 1.1 meV, which is four spacings of the lower half of the modes. The modes have Bose–Einstein statistics, and the structure is frozen at every temperature. Anharmonicity, the long free paths of sound waves, any electrons' heat and a film's interfaces are left out.", "known_error": "It usually reads low, and it failed its check on films. For about 55 bulk oxide glasses at room temperature, it gave a median 0.8 of the measured value, and 0.65 to 1.1 for eight in ten. About a quarter of those were measured as diffusivities, which we multiplied by our own heat capacities. For 19 oxide and nitride films the median was 0.8 too, but that range was 0.5 to 1.6, and it predicted the changes between one laboratory's films no better than assuming none. In–Zn and In–Ga–Zn oxides read 0.45 to 0.75, and no oxide of Hf or Zr could be checked. Other temperatures are nearly unchecked, and the cold values can be much lower still, as Si₃N₄'s was at 100 K.", "at_300_k_w_per_m_k": 0.759, "along_x_y_and_z_at_300_k_w_per_m_k": [0.776, 0.803, 0.699], "by_temperature_w_per_m_k": {"100 K": 0.414, "150 K": 0.551, "200 K": 0.645, "250 K": 0.711, "300 K": 0.759, "400 K": 0.821, "500 K": 0.856, "600 K": 0.877}}, "dielectric_response": {"method": "Perturbation theory in r²SCAN+rVV10 by our DFT code, on a shifted 2×2×2 mesh, with the ions' part from the harmonic modes at Γ. One soft mode can dominate that part in a cell.", "known_error": "These weren't themselves checked against measurements. In 356 oxide cells both constants were a median 2% above those of a method in VASP, whose static constant erred by about 25% against measured oxides. That one was 1.6 to 1.8 times too high for five of nine films with much La or Zr, and only 0.4 to 0.6 of the four highest measured constants, those of Nb₂O₅, SrTa₂O₆, LaLuO₃ and a bismuth borate.", "electronic_dielectric_constant": 4.01, "static_dielectric_constant": 15.1, "mean_born_charges_e": {"Al": 2.98, "O": -2.05, "Sn": 4.27, "W": 5.68}}, "run_times": ["r²SCAN+rVV10 relaxation, perturbation theory with a field and Allen–Feldman sums in our DFT code (102 atoms): 677 s on 16 vCPUs (AMD EPYC)."]}